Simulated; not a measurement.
{"formula": "Ta2MoTe2S4", "space_group": "P3m1", "property": "relaxed structure and formation energy", "method": {"name": "r²SCAN+rVV10", "program": "dft", "known_error": "On layered crystals in our tests, it missed measured formation enthalpies by 0.08 eV per atom and volumes by 1.9% on average. Its competing phases and elements may have used any of our builds. Put on one zero, their energies agreed within 0.13 meV per atom in nine of ten, but about one magnetic run in fifty ended in another state."}, "notes": ["A learned potential took the relaxation's first steps, and DFT finished it. No distortion of lower symmetry was looked for, except any that an order of spins or orbitals brings, so the crystal may be unstable against one.", "The values with spin–orbit coupling rest on a further run, with no atom moved and the spins started along c. All the others leave it out.", "The hull is built from a list of measured and predicted phases of these elements, in the same method. Most of those were relaxed by a learned potential and then loosely by DFT, which in a few left the potential's cell as it was.", "In our tests the cohesive energies of 22 transition metals missed by 0.4 eV per atom on average, and a compound carries its elements' errors in proportion.", "The states at the Fermi level are averaged over about 0.1 eV.", "A label such as Ta1 counts that element's sites, in the structure's order.", "The formation energy is relative to bcc Ta, bcc Mo, trigonal Te and orthorhombic S₈.", "Our list of phases has no other structure of this formula, so none was compared.", "The magnetic orders were compared without spin–orbit coupling, which is strong on Ta, and can change which is lowest."], "caution": "Some of these results are doubtful; see the notes after them.", "values": {"formation_energy_eV_per_atom": -0.88, "energy_above_hull_meV_per_atom": 51, "cohesive_energy_eV_per_atom": 5.32, "band_gap_eV": 0.0, "states_at_fermi_level_per_eV_per_atom": 0.58, "unenhanced_sommerfeld_coefficient_mJ_per_K2_per_mol_of_atoms": 1.36, "density_g_per_cm3": 7.05, "volume_Å3_per_atom": 22.03, "magnetic_order": "ferromagnetic", "kind_of_order_is_decided_in_this_method": false, "net_moment_μB_per_formula_unit": 1.29, "formation_energy_with_spin_orbit_eV_per_atom": -0.874, "band_gap_with_spin_orbit_eV": 0.0, "states_at_fermi_level_with_spin_orbit_per_eV_per_atom": 0.57, "dimensions_of_bonding": 2, "is_polar": true, "nearest_neighbours_Å": {"Ta–S": 2.48, "Mo–Te": 2.7}, "neighbours": {"Ta1 and Ta2": "6 S at 2.48 to 2.49 Å and 6 Ta at 3.38 Å [TaS₆ trigonal prism]", "Mo": "6 Te at 2.70 Å [MoTe₆ trigonal prism]", "Te1 and Te2": "3 Mo at 2.70 Å", "S1, S2, S3 and S4": "3 Ta at 2.48 to 2.49 Å"}, "shortest_distances_of_other_pairs_Å": {"Mo–Mo": 3.38}, "lowest_mixture_of_other_formulas": [{"formula": "Ta4MoS8", "space_group": "P6_3/mmc", "share_of_atoms": 0.722, "formation_energy_eV_per_atom": -1.218, "structure_is_by_analogy": true}, {"formula": "MoTe2", "space_group": "P6_3/mmc", "share_of_atoms": 0.167, "formation_energy_eV_per_atom": -0.306, "structure_is_from": "the Materials Project"}, {"formula": "Te", "share_of_atoms": 0.111}], "energy_above_that_mixture_meV_per_atom": 51}, "structure": {"cell": {"a": 3.381, "c": 20.026}, "sites": [["Ta", "1a", 0, 0, 0], ["Ta", "1b", "1/3", "2/3", 0.3053], ["Mo", "1a", 0, 0, 0.6379], ["Te", "1b", "1/3", "2/3", 0.5447], ["Te", "1b", "1/3", "2/3", 0.7309], ["S", "1a", 0, 0, 0.2288], ["S", "1a", 0, 0, 0.3824], ["S", "1b", "1/3", "2/3", 0.0766], ["S", "1b", "1/3", "2/3", 0.9229]], "relaxed_in": "r²SCAN+rVV10", "before_relaxation": {"source": "a calculated one from the Alexandria database", "space_group": "P3m1", "cell": {"a": 3.395, "c": 21.453}, "sites": [["Ta", "1a", 0, 0, 0], ["Ta", "1b", "1/3", "2/3", 0.3155], ["Mo", "1a", 0, 0, 0.643], ["Te", "1b", "1/3", "2/3", 0.5551], ["Te", "1b", "1/3", "2/3", 0.7308], ["S", "1a", 0, 0, 0.2437], ["S", "1a", 0, 0, 0.3878], ["S", "1b", "1/3", "2/3", 0.0719], ["S", "1b", "1/3", "2/3", 0.9277]]}}, "notes_on_the_results": {"notes": ["Through its 6 S, each Ta shares edges with 6 Ta. Through its 6 Te, Mo shares edges with 6 Mo.", "The strongest bonds, judged by their lengths, form layers, and the shortest contact between those is S–S at 3.62 Å.", "The magnetic order is undecided, since the lowest states are too close to rank with confidence. DFT often gives a metal weak moments that the real one lacks, so this one's may not be real."]}, "run_times": {"relaxation_and_ground_state": ["The learned potential PET-MAD, first guess at the structure, which DFT may not use (9 atoms): 13 s on 4 vCPUs (AMD EPYC).", "r²SCAN+rVV10 single point, 8 runs (9 atoms): from 10 s (225 k-points, light settings) to 56 s (225 k-points, spin-polarised, light settings) on 4 vCPUs (AMD EPYC), summing to 3.2 min.", "r²SCAN+rVV10 single point, 14 runs (spin-polarised, light settings): from 10 s (9 atoms, 288 k-points) to 1.8 min (36 atoms, 72 k-points) on 16 vCPUs (AMD EPYC), summing to 9.0 min.", "r²SCAN+rVV10 relaxation, 3 runs (spin-polarised): from 26 s (9 atoms, 450 k-points, 4 steps) to 30 s (18 atoms, 225 k-points, 4 steps) on 16 vCPUs (AMD EPYC), summing to 83 s.", "r²SCAN+rVV10 single point with band energies (9 atoms, 450 k-points, bands at 168 k-points, spin-polarised): 42 s on 16 vCPUs (AMD EPYC).", "r²SCAN+rVV10 single point with density of states (9 atoms, 144 k-points, 1,152-point k-mesh for the density of states, spin-polarised): 17 s on 16 vCPUs (AMD EPYC).", "r²SCAN+rVV10+SOC single point with density of states (9 atoms, 144 k-points, 1,152-point k-mesh for the density of states): 49 s on 16 vCPUs (AMD EPYC).", "Together these used 3.5 vCPU-hours."]}}